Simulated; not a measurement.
{"formula": "WSeS", "space_group": "P-3m1", "property": "phonon spectrum", "method": {"name": "harmonic phonons by finite displacements in r²SCAN+rVV10", "program": "Our DFT code for the forces and phonopy 4.13 for the interpolation, with our own scripts for the force constants and sums", "known_error": "In our tests of r²SCAN on insulators without moments, the highest optical frequency at Γ, without any longitudinal shift, was typically 1.3% from the measured one (91 crystals) and the entropy at 298 K 1.2% (62), with nine in ten within about 6 and 4%, but one soft polar mode was 30% too low."}, "notes": ["The force constants are from frozen waves at 8 distinct wavevectors, on a superlattice that is at least 11 Å across.", "The LO–TO splitting is from Born charges and ε∞ found by perturbation theory in our DFT code with r²SCAN.", "The sums over the modes are given whether or not the crystal survives to each temperature, and leave out anharmonicity and thermal expansion.", "An instability between the calculated wavevectors could be missed, as could a weak one to a uniform strain.", "The Debye temperature is that of a Debye spectrum with the same mean frequency, and can lie far from the usual one, which rests on the sound waves.", "The dispersion's lines are in the reciprocal axes of the conventional cell, and run from Γ up to the wave that doubles the primitive cell. A point with * is interpolated, which is least sure for the lowest branches, and can make a real mode imaginary. At ζ = 0 the longitudinal modes have their shift for that direction.", "The values leave out spin–orbit coupling."], "caution": "Some of these results are doubtful; see the notes after them.", "values": {"has_imaginary_modes": false, "highest_frequency_cm-1": 425, "optical_frequencies_at_gamma_cm-1": [23, 23, 40, 204, 204, 205, 205, 283, 286, 331, 331, 331, 331, 420, 425], "frequencies_at_zone_boundary_cm-1": {"A": [16, 16, 17, 17, 28, 28, 205, 205, 205, 205, 284, 285, 331, 331, 331, 331, 420, 425], "M": [112, 115, 132, 137, 151, 153, 221, 223, 236, 241, 257, 258, 327, 330, 359, 364, 375, 377], "L": [113, 114, 134, 135, 152, 153, 222, 223, 236, 240, 257, 259, 327, 330, 359, 364, 375, 377]}, "dispersion_cm-1": {"(ζ, 0, 0)": {"ζ = 0": [0, 0, 0, 23, 23, 40, 204, 205, 205, 205, 283, 286, 331, 331, 331, 331, 420, 425], "ζ = 1/8*": [30, 43, 50, 55, 73, 75, 207, 209, 215, 215, 278, 280, 330, 331, 335, 336, 411, 416], "ζ = 1/4*": [74, 76, 88, 91, 125, 127, 214, 215, 230, 231, 268, 270, 329, 331, 346, 346, 391, 397], "ζ = 3/8*": [107, 110, 113, 118, 147, 150, 220, 221, 237, 240, 260, 260, 328, 330, 357, 359, 377, 382], "ζ = 1/2": [112, 115, 132, 137, 151, 153, 221, 223, 236, 241, 257, 258, 327, 330, 359, 364, 375, 377]}, "(ζ, ζ, 0)": {"ζ = 0": [0, 0, 0, 23, 23, 40, 204, 205, 205, 205, 283, 286, 331, 331, 331, 331, 420, 425], "ζ = 1/6": [85, 88, 104, 106, 130, 133, 220, 221, 231, 233, 264, 265, 331, 333, 348, 348, 384, 390], "ζ = 1/4*": [121, 123, 133, 133, 145, 147, 233, 236, 237, 239, 250, 250, 338, 340, 355, 355, 367, 371], "ζ = 1/3": [122, 122, 140, 140, 161, 162, 232, 232, 242, 242, 246, 248, 346, 346, 352, 355, 361, 361], "ζ = 1/2": [112, 115, 132, 137, 151, 153, 221, 223, 236, 241, 257, 258, 327, 330, 359, 364, 375, 377]}, "(0, 0, ζ)": {"ζ = 0": [0, 0, 0, 23, 23, 40, 204, 204, 205, 205, 283, 286, 331, 331, 331, 331, 420, 425], "ζ = 1/8*": [4, 4, 8, 23, 23, 39, 204, 204, 205, 205, 283, 286, 331, 331, 331, 331, 420, 425], "ζ = 1/4*": [9, 9, 15, 21, 21, 37, 204, 204, 205, 205, 284, 286, 331, 331, 331, 331, 420, 425], "ζ = 3/8*": [13, 13, 19, 19, 22, 33, 204, 204, 205, 205, 284, 286, 331, 331, 331, 331, 420, 425], "ζ = 1/2": [16, 16, 17, 17, 28, 28, 205, 205, 205, 205, 284, 285, 331, 331, 331, 331, 420, 425]}}, "density_of_states": {"bin_width_cm-1": 25, "percent_of_modes": [0, 2, 3, 4, 11, 10, 3, 0, 8, 15, 8, 1, 0, 15, 11, 5, 2, 0]}, "mean_frequency_cm-1": 236, "mean_frequency_by_element_cm-1": {"W": 172, "Se": 205, "S": 331}, "debye_temperature_of_the_mean_frequency_K": 453, "widest_gap_cm-1": 42, "branch_groups": [{"branches": 6, "range_cm-1": [0, 162], "kinetic_energy_percent": {"W": 65, "Se": 27}}, {"branches": 6, "range_cm-1": [204, 286], "kinetic_energy_percent": {"Se": 72, "W": 22}}, {"branches": 6, "range_cm-1": [327, 425], "kinetic_energy_percent": {"S": 87, "W": 12}}], "zero_point_energy_meV_per_atom": 43.9, "vibrational_free_energy_meV_per_atom": {"50 K": 44, "100 K": 41, "200 K": 28, "298 K": 5, "600 K": -105, "1000 K": -310}, "vibrational_entropy_J_per_K_mol_atoms": {"50 K": 2.0, "100 K": 7.2, "200 K": 18.0, "298 K": 26.3, "600 K": 42.7, "1000 K": 55.1}, "isochoric_heat_capacity_J_per_K_mol_atoms": {"50 K": 4.2, "100 K": 11.4, "200 K": 19.3, "298 K": 22.1, "600 K": 24.2, "1000 K": 24.7}, "isochoric_specific_heat_at_298_K_J_per_g_K": 0.225, "mean_on_site_force_constant_N_per_m": {"W": 407, "Se": 214, "S": 217}, "rms_displacement_along_one_axis_at_298_K_Å": {"W": 0.063, "Se": 0.072, "S": 0.073}, "rms_displacement_along_one_axis_at_0_K_Å": {"W": 0.027, "Se": 0.036, "S": 0.043}, "rms_displacement_by_axis_at_298_K_Å": {"W": {"c": 0.074, "perpendicular to c": 0.057}, "Se": {"c": 0.079, "perpendicular to c": 0.068}, "S": {"c": 0.079, "perpendicular to c": 0.07}}}, "measured": ["Measured on WSSe (P3m1): highest zone-centre phonon 422 cm⁻¹ (film, 1 layer, 10 K, Raman).", "Measured on WSSe (Janus 2H-type monolayer, P3m1): highest zone-centre phonon 423 cm⁻¹ (monolayer, 10 K, Raman)."], "structure": {"cell": {"a": 3.234, "c": 12.83}, "sites": [["W", "2d", "1/3", "2/3", 0.2402], ["Se", "2d", "1/3", "2/3", 0.6274], ["S", "2d", "1/3", "2/3", 0.879]], "relaxed_in": "r²SCAN+rVV10", "starting_structure": "a calculated one from the Materials Project"}, "ground_state": {"method": "r²SCAN+rVV10", "program": "our DFT code", "energy_above_hull_meV_per_atom": 11, "magnetic_order": "none"}, "notes_on_the_results": {"notes": ["The optical frequencies at Γ are without the shift of the longitudinal modes, which takes none above the highest.", "The zone's boundary is listed only where a wave doubles the cell. The softest mode there has 62% of its kinetic energy on W, 27% on Se and 11% on S, and moves the atoms mostly perpendicular to c.", "The displacements are rough, since they rest on long waves that slide layers, chains or molecules past one another.", "The remaining notes are on the crystal's structure and ground state.", "Only estimates put some other structures of this formula higher, so one may still be lower. They rest on stored DFT results in VASP's r²SCAN+rVV10, shifted by a fit to the scale of our DFT code's r²SCAN+rVV10. Only the shift depends on structures that a learned potential relaxed.", "At its size, the gap in r²SCAN+rVV10 is typically 20 to 40% too narrow, by our tests, and can be under half the real one."]}, "run_times": {"this_property": ["Our DFT code, r²SCAN+rVV10 single point, 38 runs: from 11 s (6 atoms, 648 k-points) to 3.0 min (36 atoms, 108 k-points) on 16 vCPUs, summing to 46 min.", "Our DFT code, r²SCAN DFPT permittivity and Born charges with their ground state (6 atoms, 225 k-points, further k-points of its own for the field's response): 11 s on 16 vCPUs (AMD EPYC).", "phonopy, phonon spectrum and thermal properties from given force constants (6 atoms): 2 s on 4 vCPUs (Intel Xeon).", "phonopy, phonon density of states from given force constants (6 atoms): 2 s on 4 vCPUs (AMD EPYC).", "phonopy, phonon dispersion from given force constants (6 atoms): 2 s on 4 vCPUs (AMD EPYC).", "Together these used 12 vCPU-hours."]}}